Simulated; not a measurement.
{"formula": "Ta4NbSn", "space_group": "C2/m", "property": "plasma frequency and Fermi velocity", "method": {"name": "r²SCAN", "program": "The DFT code and BoltzTraP2 26.3.1", "known_error": "In our tests on 28 metals, its plasma frequencies missed the measured ones by 13% in the median and were mostly too high, most of all in the magnets Fe and FeSn, at 1.7 and 2.6 times the measured."}, "notes": ["BoltzTraP2 interpolated the bands from 1418 irreducible k-points. The sums over the Fermi surface are at 300 K, without spin–orbit coupling. The plasma frequency is Drude's, unscreened. All electrons are taken to have one mean free path λ, which isn't calculated. Correlations that make electrons heavier are left out."], "values": {"plasma_frequency_eV": 3.59, "rms_fermi_velocity_1e5_m_per_s": 3.53, "resistivity_times_mean_free_path_1e-16_ohm_m2": 14.3, "lowest_plasma_frequency_eV": 2.93, "highest_plasma_frequency_eV": 3.95, "resistivity_times_mean_free_path_along_best_axis_1e-16_ohm_m2": 11.4, "resistivity_times_mean_free_path_along_worst_axis_1e-16_ohm_m2": 21.4}, "structure": {"cell": {"a": 10.482, "b": 3.552, "c": 6.285, "beta": 107.14}, "sites": [["Ta", "4i", 0.3282, 0, 0.6792], ["Ta", "4i", 0.3349, 0, 0.159], ["Nb", "2a", 0, 0, 0], ["Sn", "2c", 0, 0, 0.5]], "relaxed_in": "r²SCAN", "starting_structure": "a calculated one from the Alexandria database"}, "ground_state": {"method": "r²SCAN", "program": "dft", "energy_above_hull_meV_per_atom": 93, "magnetic_order": "none"}, "notes_on_the_results": {"notes": ["The plasma frequency is 3.95 eV at 2° from c, 3.81 along b and 2.93 at 2° from the normal to the bc plane, with a root mean square of 3.59. On their own k-mesh, these sums have 0.74 states per eV and atom at the Fermi level.", "The resistivity times λ is 11.4 × 10⁻¹⁶ Ω m² at 2° from c, 13.2 along b and 21.4 at 2° from the normal to the bc plane, with a harmonic mean of 14.3."]}, "run_times": {"this_property": ["r²SCAN single point with band energies, 5 runs (6 atoms, 432 k-points): from 6 s (bands at 218 k-points) to 16 s (bands at 1,418 k-points) on 16 vCPUs, summing to 49 s.", "BoltzTraP2, band interpolation and Boltzmann transport, 3 runs (6 atoms): from 3 s (5 bands, 218 irreducible k-points) to 12 s (6 bands, 1,418 irreducible k-points) on 4 vCPUs (AMD EPYC), summing to 19 s.", "Together these used 14 vCPU-minutes."]}}